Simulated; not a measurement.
{"formula": "PdO2", "space_group": "R-3m", "property": "band gap", "method": {"name": "HSE06, without phonons or spin–orbit coupling, but for the values that name the coupling", "program": "dft", "known_error": "We have no test on such crystals, and in our tests on nine compounds of Pd, Pt or Ir without moments, none an oxide, fluoride or chloride, HSE06 missed the measured gap by 0.3 eV on average, either way."}, "notes": ["If this gap lies between the filled and the empty d levels of Pd, excitations within that shell can absorb light far below it.", "HSE06's band edges were sought on its k-mesh, at points where the ground state's bands lie at or near their edges, and where its own levels pointed to a narrower gap. So a place that symmetry doesn't fix is usually taken from those bands, and is only rough.", "Coordinates of k are in the reciprocal axes of the conventional cell."], "caution": "The crystal's structure or ground state is in some doubt; see the notes after the results.", "values": {"band_gap_eV": 2.66, "gap_type": "indirect", "valence_top_at": "near k = (0.12, 0, 0.93)", "conduction_bottom_at": "near k = (0.31, 0, 0.97)", "least_direct_gap_eV": 3.01, "least_direct_gap_at": "near k = (0.26, 0, 0.94)", "band_gap_with_spin_orbit_eV": 2.67}, "structure": {"cell": {"a": 3.048, "c": 12.755}, "sites": [["Pd", "3a", 0, 0, 0], ["O", "6c", 0, 0, 0.2573]], "relaxed_in": "r²SCAN+rVV10", "starting_structure": "a calculated one from the Open Quantum Materials Database"}, "ground_state": {"method": "r²SCAN+rVV10", "program": "dft", "energy_above_hull_meV_per_atom": 34, "band_gap_eV": 1.33, "magnetic_order": "none"}, "notes_on_the_results": {"notes": ["The gap with spin–orbit coupling is HSE06's, plus the 0.01 eV that the coupling adds to the gap in r²SCAN on this structure.", "The remaining notes are on the crystal's structure and ground state.", "The crystal's relaxation began in space group C2/m with 3 atoms in the primitive cell, and ended within 0.03 Å of the higher symmetry of space group R-3m.", "The crystal lies 34 meV per atom above another structure of this formula, one built by analogy with a form of PtO₂, in space group Pnnm."]}, "run_times": {"this_property": ["HSE06 single point with band energies (3 atoms, 405 k-points, bands at 11 k-points): 8 s on 16 vCPUs (AMD EPYC).", "r²SCAN single point, 2 runs (3 atoms): 4 s (256 k-points) and 8 s (1,152 k-points) on 4 vCPUs (AMD EPYC).", "r²SCAN single point with band energies, 3 runs (3 atoms, 256 k-points): from 4 s (bands at 54 k-points) to 6 s (bands at 446 k-points) on 4 vCPUs (AMD EPYC), summing to 15 s.", "r²SCAN+SOC single point with band energies (3 atoms, 256 k-points, with a search for the band edges over many further k-points): 7 s on 4 vCPUs (AMD EPYC).", "Together these used 4.4 vCPU-minutes.", "Of these, the runs added for a study of the band edges with spin–orbit coupling (methods run: r²SCAN, r²SCAN+SOC) used 2.3 vCPU-minutes.", "A calculation may also rest on runs that weren't added for it."]}}